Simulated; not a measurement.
{"formula": "Ce2Tc3Cu", "space_group": "C2/m", "property": "orbital make-up of the electronic states", "method": {"name": "r²SCAN, with Löwdin's projections of the states", "program": "our DFT code", "known_error": "In our tests on 61 crystals, our DFT code and VASP agreed within 0.05 eV on a centre and 1 point on a share nine times in ten, but another choice of orbitals often changes a share by 10 to 60% of itself, and typically moves a centre by 0.1 eV, or by 0.3 for an early metal's d and 0.7 for a metal's p."}, "notes": ["Our DFT code projects the states on free atoms' orbitals, made orthogonal by Löwdin's method, and our own script averages over energy, so counts and shares are approximate.", "A shell's centre is the mean energy of the middle 80% of its filled states, over all its element's atoms, and its marks are the means around their 10% and 90% points. Its count includes its share of the bonds, so a formally empty shell has one too.", "Energies are from the Fermi level, and states are counted down to −12 eV, or −17 for Ce 5d. A shell may have gaps between its marks, so its centre is a mean and needn't be a level. Weight in a distant band can pull a mark far out, and the centre too.", "Densities of states are of both spins, and are converged to about 5%, except beside narrow peaks and in dips. Those at the Fermi level are averaged over about 0.1 eV, so beside a steep edge they take in its tail.", "The rest of the states lies in shells that aren't named, such as most elements' outer s, or in no orbital, as between the atoms. Most metals' empty p shells aren't projected on, so their neighbours' counts and shares take in part of that weight.", "The d shell of Ce is wide enough to take in part of the neighbours' states, so its weight in the filled states and at the Fermi level can be too high.", "These states are calculated without spin–orbit coupling, which would split Ce 4f.", "The remaining notes are on the crystal's structure and ground state.", "r²SCAN leaves the 4f electron of trivalent Ce at the Fermi level, which can make an insulator a metal. A partly filled 4f shell has several states in r²SCAN, and a calculation can end in one that is up to 0.1 eV per atom above the lowest."], "structure": {"cell": {"a": 8.593, "b": 5.53, "c": 5.459, "beta": 124.15}, "sites": [["Ce", "4i", 0.387, 0, 0.634], ["Tc", "2a", 0, 0, 0], ["Tc", "4e", 0.25, 0.25, 0], ["Cu", "2c", 0, 0, 0.5]], "relaxed_in": "r²SCAN", "starting_structure": "a calculated one from the Alexandria database"}, "values": {"filled_shells": {"Ce 5d": {"electrons_per_atom": 2.6, "centre_eV": -2.36, "lower_mark_eV": -4.4, "upper_mark_eV": -0.6}, "Ce 4f": {"electrons_per_atom": 1.1, "centre_eV": -0.9, "lower_mark_eV": -2.7, "upper_mark_eV": -0.1}, "Tc 4d": {"electrons_per_atom": 6.1, "centre_eV": -2.34, "lower_mark_eV": -4.3, "upper_mark_eV": -0.7}, "Cu 3d": {"electrons_per_atom": 9.6, "centre_eV": -3.43, "lower_mark_eV": -4.1, "upper_mark_eV": -2.1}}, "states_at_the_fermi_level_per_eV_per_atom": 1.03, "mean_states_per_eV_per_atom_in_ranges_from_the_fermi_level": {"−1.5 to 0 eV": 1.1, "−0.3 to 0 eV": 0.91, "0 to 0.3 eV": 1.47, "0 to 1.5 eV": 3.44}, "shares_at_the_fermi_level_percent": {"Ce 4f": 44, "Tc 4d": 29, "Ce 5d": 17, "Cu 3d": 2, "the rest": 9}, "states_at_the_fermi_level_per_eV_per_atom_of_its_element": {"Ce 5d": 0.52, "Ce 4f": 1.37, "Tc 4d": 0.59, "Cu 3d": 0.11}}, "ground_state": {"method": "r²SCAN", "program": "our DFT code", "energy_above_hull_meV_per_atom": 0, "magnetic_order": "none"}, "notes_on_the_results": {"notes": ["Within 1.5 eV of the Fermi level the density of states, per eV and atom and averaged over about 0.1 eV, is highest (7.11) at +0.85 eV. It stays above half of that from +0.43 to +1.08 eV. Within 1.5 eV of the Fermi level it is lowest (0.85) at −0.25 eV."]}, "run_times": {"this_property": ["Our DFT code, r²SCAN single point with density of states (6 atoms, 9×9×9 k-mesh, 17×17×17 k-mesh for the density of states): 90 s on 16 vCPUs (Intel Xeon)."]}}